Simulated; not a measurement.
{"formula": "DyPtSb", "space_group": "F-43m", "property": "piezoelectric response", "method": {"name": "r²SCAN, from the Berry phases and stresses of strained cells, the Born charges and the vibrations at Γ, at 0 K", "program": "our DFT code", "known_error": "In our tests of r²SCAN on three crystals like wurtzite, d₃₃ was 2 to 20% from the measured one, and a soft crystal's coefficients, or those whose electrons' and atoms' parts largely cancel, can be much further off; none of those tests used our PAW files with 4f in the core."}, "notes": ["The coefficients are the independent ones of one domain, in Voigt's notation, with x along a and y in the plane of a and b. e is for a held strain, and d for a free crystal. Both change sign in the inverted crystal.", "The remaining notes are on the crystal's structure and ground state.", "Dy is calculated as trivalent, with its 4f electrons held in the core, so their moment and levels are left out. Its PAW file is pslibrary's, regenerated with an added f projector that was set by agreement with VASP.", "The ground state's band edges weren't searched for again with spin–orbit coupling, so its gap with that may be too wide. The ground state's two gaps alone don't show whether spin–orbit coupling has inverted the bands.", "With spin–orbit coupling a gap in r²SCAN is usually too narrow, unless the bands are inverted, so it needn't be nearer the real one than the gap without.", "The ground state's values with spin–orbit coupling are our DFT code's without it, plus the changes that VASP finds in r²SCAN, since our DFT code can't add it with our PAW files that hold 4f electrons in the core."], "caution": "Some of these results are doubtful; see the notes after them.", "structure": {"cell": {"a": 6.568}, "sites": [["Dy", "4a", 0, 0, 0], ["Pt", "4c", 0.25, 0.25, 0.25], ["Sb", "4b", 0.5, 0.5, 0.5]], "relaxed_in": "r²SCAN", "starting_structure": "a calculated one from the Materials Project"}, "values": {"largest_longitudinal_e_C_per_m2": 0.39, "largest_longitudinal_d_pC_per_N": 3.6, "largest_shear_d_pC_per_N": 6.2, "size_of_hydrostatic_d_pC_per_N": 0.0, "largest_longitudinal_g_mV_m_per_N": 20.5, "largest_thickness_coupling_k2_percent": 0.5, "largest_shear_thickness_coupling_k2_percent": 1.2, "largest_clamped_film_e31f_C_per_m2": 0.38, "largest_harvesting_figure_GPa": 0.86, "e_C_per_m2": {"e14": 0.34}, "d_pC_per_N": {"d14": 6.2}, "elastic_constants_GPa": {"C11": 181, "C12": 75.2, "C44": 54.7}}, "ground_state": {"method": "r²SCAN", "program": "our DFT code", "energy_above_hull_meV_per_atom": 0, "magnetic_order_without_4f_moments": "none"}, "notes_on_the_results": {"notes": ["The longitudinal e is largest in size along [111], at +0.39 C/m². Of that, +0.01 comes from the electrons with the atoms held, and +0.38 from the atoms' shifts, to which the vibration at 152 cm⁻¹ (57% Dy and 39% Sb, by kinetic energy) gives +0.26.", "A plate's most nearly longitudinal thickness vibration has a coupling k² of up to 0.5%, with the plate's normal along [111]. Along it, the static permittivity with the cell held is 19.4, and the stiffness against stretching is 184 GPa. A shear thickness vibration's k² is up to 1.2%, with the normal along [110]. Its motion is along (x, y, z) = (0.00, 0.00, 1.00), with an e of 0.34 C/m² in size and a stiffness at zero field of 54.7 GPa. The static permittivity along that normal is 19.4.", "In a film that its substrate holds in the plane, the transverse coefficient e₃₁,f, which is the charge on its faces for a stretch in the plane, is up to 0.38 C/m² in size, with the film's normal along (x, y, z) = (0.45, 0.45, 0.77). With that normal, e₃₁,f is −0.38 C/m² for a stretch along (x, y, z) = (0.71, −0.71, 0.00), against −0.18 for one across that. Of the −0.38, −0.01 comes from the electrons with the atoms held, and −0.37 from the atoms' shifts, to which the vibration at 152 cm⁻¹ (57% Dy and 39% Sb, by kinetic energy) gives −0.25. The harvesting figure e₃₁,f²/ε is up to 0.86 GPa, with the normal along (x, y, z) = (0.45, 0.45, 0.77), where the film's relative permittivity is 19.5.", "In size, the largest longitudinal d is 3.6 pC/N, along [111]. The largest voltage coefficient g of a plate with electrodes on its faces, which is d over the free crystal's permittivity, both along its normal, is 20.5 mV m/N, along [111]. The largest shear coefficient of any cut is 6.2 pC/N in size, with the field along [001], and the shear in the plane normal to the field. The crystal isn't polar, so an equal pressure on all sides gives no polarisation.", "A run warned that its k-mesh is coarse for the Berry phase, since the states at two neighbouring points overlap by only 0.72. So e and the figures that follow from it may be off, by an amount that we haven't tested.", "Spin–orbit coupling more than halves the gap in r²SCAN, so these values, which leave it out, may be far off.", "The remaining notes are on the crystal's structure and ground state.", "Without spin–orbit coupling, a narrow gap in r²SCAN of a compound of Sb, Te, Hg or Tl can be too wide as well as too narrow."]}, "run_times": {"this_property": ["Our DFT code, r²SCAN DFPT Γ-point phonons, permittivity and Born charges with their ground state (3 atoms, 8×8×8 k-mesh, 10×10×10 non-uniform k-mesh for the field's response in a reduced basis): 2.3 min on 4 vCPUs (AMD EPYC).", "Our DFT code, r²SCAN single point with Berry-phase polarisation, 3 runs (3 atoms, 10×10×10 k-mesh): 8 to 17 s each on 4 vCPUs (AMD EPYC), summing to 40 s.", "Together these used 12 vCPU-minutes."]}}